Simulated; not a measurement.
{"formula": "WSi2", "space_group": "I4/mmm", "property": "relaxed structure and ground state", "method": {"name": "rev-vdW-DF2", "program": "VASP 6.6.1", "in_general": "The crystal is relaxed with density functional theory in VASP, a plane-wave PAW code, using rev-vdW-DF2, a nonlocal van der Waals functional, with spin. DFT starts from a learned potential's guess (PET-MAD or PET-OMat) where that lies near the starting structure, and from the starting structure too where the guess goes far. A few collinear magnetic orders are tried wherever a moment survives, and the relaxation keeps the starting symmetry unless such an order lowers it. All this is at 0 K, for perfectly ordered crystals, without zero-point energy, spin–orbit coupling or a Hubbard U. VASP gives the energies, forces and stresses, and our own optimiser moves the atoms and the cell, with the stress corrected for the finite cutoff."}, "structure": {"cell": {"a": 3.224, "c": 7.855}, "sites": [["W", "2a", 0, 0, 0], ["Si", "4e", 0, 0, 0.3349]], "relaxed_in": "rev-vdW-DF2", "starting_structure": "a measured one from the Crystallography Open Database", "before_relaxation": {"space_group": "I4/mmm", "cell": {"a": 3.214, "c": 7.83}, "sites": [["W", "2a", 0, 0, 0], ["Si", "4e", 0, 0, 0.3347]]}}, "values": {"volume_Å3_per_atom": 13.61, "density_g_per_cm3": 9.76, "formation_energy_eV_per_atom": -0.314, "band_gap_eV": 0.0, "magnetic_order": "none"}, "measured": ["Measured at an unlisted temperature: a = 3.214 Å and c = 7.830 Å (Materials Research Society Symposia Proceedings 646 N4.3.1, 2001; COD 1532195). The relaxed volume is 0.9% larger. In the measured cell, the relaxed fractional coordinates put every atom within 0.01 Å of its measured place."], "notes_on_the_results": {"notes": ["Relaxed WSi₂: space group I4/mmm, 3 atoms in the primitive cell, 13.61 Å³ per atom, 9.76 g/cm³", "Neighbours: W has 10 Si (8 at 2.62 and 2 at 2.63 Å) and 4 W at 3.22 Å. Si has 5 Si (1 at 2.59 and 4 at 2.64 Å) and 5 W (4 at 2.62 and 1 at 2.63 Å).", "Formation energy: −0.314 eV per atom, from bcc W (space group Im-3m) and Si (space group Fd-3m).", "Magnetism: no moments. No lower state came from starting with parallel spins.", "Band gap (rev-vdW-DF2): none, so it is a metal. Its electrons could fill whole bands, but these overlap the next by at least 1.21 eV. The density of states at the Fermi level, averaged over about 0.1 eV, is 0.07 per eV per atom."]}, "run_times": {"this_calculation": ["VASP, rev-vdW-DF2 single point, 3 runs (3 atoms, light settings): from 12 s (576 k-points) to 24 s (128 k-points, spin-polarised) on 16 vCPUs, summing to 59 s.", "The learned potential PET-OMat, finite-difference Hessian to precondition DFT's relaxation, 2 runs (3 atoms): 12 to 13 s each on 4 vCPUs (AMD EPYC).", "VASP, rev-vdW-DF2 relaxation, 2 runs (3 atoms, 3 steps): 32 s (512 k-points) and 79 s (3,087 k-points) on 16 vCPUs.", "VASP, rev-vdW-DF2 single point with band energies (3 atoms, 1,125 k-points, bands at 284 k-points): 30 s on 16 vCPUs (Intel Xeon).", "Together these used 55 vCPU-minutes."]}}